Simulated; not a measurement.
{"formula": "C6H8F5NS", "space_group": "P-1", "property": "electric field gradients and quadrupole couplings", "method": {"name": "r²SCAN+rVV10", "program": "dft", "known_error": "In our tests on 74 crystals, 83 quadrupole couplings of various elements lay typically 10% from the measured ones, and within 25% four times in five, though small ones can be far off."}, "notes": ["The gradients are for atoms at rest. Vzz is the tensor's principal value of largest size. A coupling is the size of eQVzz/h, for the isotope's tabulated quadrupole moment Q (Stone, IAEA, INDC(NDS)-0833, 2021). A site's number counts its element's sites in the structure's order.", "Our tests had no ²H, and no ¹⁴N in a molecule. Where water or a CH₃, NH₃ or NH₄ group turns, a measured coupling is an average, and can be far smaller.", "The remaining notes are on the crystal's structure and ground state.", "In a crystal of molecules, the gap in r²SCAN+rVV10 was typically 35 to 45% narrower than by G₀W₀ in our tests."], "caution": "The crystal's structure or ground state is in some doubt; see the notes after the results.", "values": {"sites": {"C1": {"Vzz_1e21_V_per_m2": 4.54, "asymmetry": 0.07}, "C2": {"Vzz_1e21_V_per_m2": 3.03, "asymmetry": 0.15}, "C3": {"Vzz_1e21_V_per_m2": -3.46, "asymmetry": 0.76}, "C4": {"Vzz_1e21_V_per_m2": 2.79, "asymmetry": 0.09}, "C5": {"Vzz_1e21_V_per_m2": 0.98, "asymmetry": 0.38}, "C6": {"Vzz_1e21_V_per_m2": -3.46, "asymmetry": 0.79}, "H1": {"Vzz_1e21_V_per_m2": 2.79, "asymmetry": 0.07, "isotope": "2H", "quadrupole_coupling_size_MHz": 0.193, "highest_NQR_line_MHz": 0.148}, "H2": {"Vzz_1e21_V_per_m2": 2.87, "asymmetry": 0.06, "isotope": "2H", "quadrupole_coupling_size_MHz": 0.198, "highest_NQR_line_MHz": 0.152}, "H3": {"Vzz_1e21_V_per_m2": 2.74, "asymmetry": 0.03, "isotope": "2H", "quadrupole_coupling_size_MHz": 0.19, "highest_NQR_line_MHz": 0.144}, "H4": {"Vzz_1e21_V_per_m2": 2.84, "asymmetry": 0.06, "isotope": "2H", "quadrupole_coupling_size_MHz": 0.196, "highest_NQR_line_MHz": 0.15}, "H5": {"Vzz_1e21_V_per_m2": 2.75, "asymmetry": 0.04, "isotope": "2H", "quadrupole_coupling_size_MHz": 0.19, "highest_NQR_line_MHz": 0.144}, "H6": {"Vzz_1e21_V_per_m2": 2.81, "asymmetry": 0.04, "isotope": "2H", "quadrupole_coupling_size_MHz": 0.194, "highest_NQR_line_MHz": 0.148}, "H7": {"Vzz_1e21_V_per_m2": 2.35, "asymmetry": 0.17, "isotope": "2H", "quadrupole_coupling_size_MHz": 0.162, "highest_NQR_line_MHz": 0.129}, "H8": {"Vzz_1e21_V_per_m2": 2.67, "asymmetry": 0.08, "isotope": "2H", "quadrupole_coupling_size_MHz": 0.185, "highest_NQR_line_MHz": 0.142}, "N": {"Vzz_1e21_V_per_m2": 2.12, "asymmetry": 0.18, "Vzz_axis": "at 88° to the line to its nearest atom, an H", "isotope": "14N", "quadrupole_coupling_size_MHz": 1.05, "highest_NQR_line_MHz": 0.833}, "S": {"Vzz_1e21_V_per_m2": -14.7, "asymmetry": 0.14, "isotope": "33S", "quadrupole_coupling_size_MHz": 24.7, "highest_NQR_line_MHz": 12.4}, "F1": {"Vzz_1e21_V_per_m2": 18.7, "asymmetry": 0.08}, "F2": {"Vzz_1e21_V_per_m2": 19.1, "asymmetry": 0.07}, "F3": {"Vzz_1e21_V_per_m2": 22.2, "asymmetry": 0.03}, "F4": {"Vzz_1e21_V_per_m2": 27.9, "asymmetry": 0.04}, "F5": {"Vzz_1e21_V_per_m2": 12.7, "asymmetry": 0.24}}}, "structure": {"cell": {"a": 7.09, "b": 7.74, "c": 8.794, "alpha": 62.31, "beta": 82.83, "gamma": 73.13}, "sites": [["C", "2i", 0.0398, 0.1216, 0.1764], ["C", "2i", 0.053, 0.9396, 0.3258], ["C", "2i", 0.0817, 0.169, 0.6448], ["C", "2i", 0.1136, 0.8117, 0.9395], ["C", "2i", 0.1859, 0.2389, 0.1445], ["C", "2i", 0.2448, 0.9255, 0.9052], ["H", "2i", 0.0795, 0.3104, 0.5321], ["H", "2i", 0.1701, 0.8816, 0.4182], ["H", "2i", 0.1435, 0.3283, 0.2158], ["H", "2i", 0.1304, 0.6729, 0.0581], ["H", "2i", 0.1937, 0.342, 1.0088], ["H", "2i", 0.3315, 0.1377, 0.1927], ["H", "2i", 0.328, 0.1813, 0.7406], ["H", "2i", 0.3637, 0.8834, -0.0077], ["N", "2i", 0.226, 0.0997, 0.7603], ["S", "2i", 0.4604, 0.5485, 0.6607], ["F", "2i", 0.21, 0.5659, 0.7021], ["F", "2i", 0.2871, 0.4786, 0.3497], ["F", "2i", 0.421, 0.7912, 0.6087], ["F", "2i", 0.4805, 0.4972, 0.8552], ["F", "2i", 0.5102, 0.2564, 0.756]], "relaxed_in": "r²SCAN+rVV10", "starting_structure": "a measured one from the Crystallography Open Database"}, "ground_state": {"method": "r²SCAN+rVV10", "program": "dft", "energy_above_hull_meV_per_atom": 294, "magnetic_order": "none"}, "notes_on_the_results": {"notes": ["By Löwdin's projections, N's p orbital along the axis of Vzz holds 1.19 electrons, and the two across it 1.36 each on average. These counts move charge from anions to cations, so they compare only between sites with like neighbours, and to about 0.03 electron. In our tests an imbalance of under 0.2 electron followed the gradient poorly.", "The remaining notes are on the crystal's structure and ground state.", "The crystal's relaxation moved far from the starting structure.", "Its volume ends 10% smaller and its cell's b ends 8% shorter than in the measured structure from which it began. The calculation leaves out thermal and zero-point expansion."]}, "run_times": {"this_property": ["r²SCAN+rVV10 single point with electric field gradients (42 atoms, 120 k-points): 18 s on 16 vCPUs (AMD EPYC).", "r²SCAN+rVV10 single point (42 atoms, 120 k-points): 46 s on 16 vCPUs (AMD EPYC).", "Together these used 17 vCPU-minutes."]}}